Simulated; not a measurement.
{"formula": "Mg7Zn3", "space_group": "C2/m", "property": "plasma frequency and Fermi velocity", "method": {"name": "r²SCAN", "program": "The DFT code and BoltzTraP2 26.3.1", "known_error": "In our tests on 28 metals, its plasma frequencies missed the measured ones by 13% in the median and were mostly too high, most of all in the magnets Fe and FeSn, at 1.7 and 2.6 times the measured."}, "notes": ["BoltzTraP2 interpolated the bands from 6656 irreducible k-points. The sums over the Fermi surface are at 300 K, without spin–orbit coupling. The plasma frequency is Drude's, unscreened. All electrons are taken to have one mean free path λ, which isn't calculated. Correlations that make electrons heavier are left out."], "structure": {"cell": {"a": 14.635, "b": 4.559, "c": 6.013, "beta": 103.82}, "sites": [["Mg", "2a", 0, 0, 0], ["Mg", "4i", 0.2036, 0, 0.659], ["Mg", "4i", 0.3733, 0, 0.1039], ["Mg", "4i", 0.4128, 0, 0.6356], ["Zn", "2c", 0, 0, 0.5], ["Zn", "4i", 0.1894, 0, 0.1808]], "relaxed_in": "r²SCAN", "starting_structure": "a calculated one from the Alexandria database"}, "values": {"plasma_frequency_eV": 6.85, "rms_fermi_velocity_1e5_m_per_s": 10.2, "resistivity_times_mean_free_path_1e-16_ohm_m2": 11.2, "lowest_plasma_frequency_eV": 6.51, "highest_plasma_frequency_eV": 7.07, "resistivity_times_mean_free_path_along_best_axis_1e-16_ohm_m2": 10.6, "resistivity_times_mean_free_path_along_worst_axis_1e-16_ohm_m2": 12.2}, "ground_state": {"method": "r²SCAN", "program": "dft", "energy_above_hull_meV_per_atom": 37, "magnetic_order": "none"}, "notes_on_the_results": {"notes": ["The plasma frequency is 7.07 eV normal to the bc plane, 6.95 along c and 6.51 along b, with a root mean square of 6.85. On their own k-mesh, these sums have 0.33 states per eV and atom at the Fermi level.", "The resistivity times λ is 10.6 × 10⁻¹⁶ Ω m² at 13° from c, 10.7 at 13° from the normal to the bc plane and 12.2 along b, with a harmonic mean of 11.2."]}, "run_times": {"this_property": ["r²SCAN single point with band energies, 13 runs (10 atoms, 240 k-points): from 10 s (bands at 109 k-points) to 30 s (bands at 1,664 k-points) on 16 vCPUs (AMD EPYC), summing to 4.1 min.", "BoltzTraP2, band interpolation and Boltzmann transport, 4 runs (10 atoms, 7 bands): from 9 s (109 irreducible k-points) to 35 s (2,300 irreducible k-points) on 4 vCPUs (Intel Xeon), summing to 73 s.", "BoltzTraP2, band interpolation and Boltzmann transport (10 atoms, 7 bands, 6,656 irreducible k-points): 2.9 min on 32 vCPUs (AMD EPYC).", "Together these used 2.7 vCPU-hours."]}}